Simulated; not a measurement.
{"formula": "TlCrTiCl6", "space_group": "C2/c", "property": "magnetic ground state among collinear orders", "method": {"name": "r²SCAN+U+rVV10 (U = 1 eV on Cr and 1.4 eV on Ti)", "program": "dft", "known_error": "On oxides and halides with a U in our tests, it told rightly whether a magnet has a net moment or is an antiferromagnet in 158 of 184, missed measured ordered moments by 0.3 μB on average, and gave an order to 10 of 11 that really have none. Its competing phases and elements may have used any of our builds. Put on one zero, their energies agreed within 0.13 meV per atom in nine of ten, but about one magnetic run in fifty ended in another state."}, "notes": ["The moments are spins alone, and a site's is that within a sphere whose radius is about 0.4 of its atom's shortest bond.", "The values with spin–orbit coupling rest on a further run, with no atom moved and the spins started along c. All the others leave it out.", "In our tests on five chlorides and bromides, the gap in r²SCAN with a U was up to 1.5 eV too narrow.", "With a U, an order of the d orbitals can distort a crystal far more than it really does."], "caution": "Some of these results are doubtful; see the notes after them.", "structure": {"cell": {"a": 6.637, "b": 10.809, "c": 13.805, "beta": 92.69}, "sites": [["Tl", "4a", 0, 0, 0], ["Cr", "4e", 0, 0.3233, 0.25], ["Ti", "4e", 0, 0.6622, 0.25], ["Cl", "8f", 0.1238, 0.4865, 0.3534], ["Cl", "8f", 0.1686, 0.2036, 0.862], ["Cl", "8f", 0.1881, 0.1686, 0.3427]], "relaxed_in": "r²SCAN+U+rVV10 (U = 1 eV on Cr and 1.4 eV on Ti)", "starting_structure": "a calculated one from the Alexandria database"}, "values": {"magnetic_order": "ferromagnetic", "kind_of_order_is_decided_in_this_method": false, "net_moment_μB_per_formula_unit": 5.0, "magnetisation_T": 0.24, "site_moments_μB": {"Cr": 3.44, "Ti": 0.84}, "with_spin_orbit": {"sizes_of_spin_moments_μB": {"Cr": 3.44, "Ti": 0.84}, "net_spin_moment_μB_per_formula_unit": 5.0}, "without_it_on_the_same_k_points": {"sizes_of_spin_moments_μB": {"Cr": 3.44, "Ti": 0.84}, "net_spin_moment_μB_per_formula_unit": 5.0}, "list_of_orders": [{"order": "parallel spins", "energy_meV_per_magnetic_atom": 0}, {"order": "spins opposed in none of the Cr–Ti pairs at 3.66 Å, none at 3.75 Å and half at 6.90 Å", "energy_meV_per_magnetic_atom": 0.1}, {"order": "spins opposed in none of the Cr–Ti pairs at 3.66 Å, none at 3.75 Å and all at 6.90 Å", "energy_meV_per_magnetic_atom": 0.1}, {"order": "spins opposed in none of the Cr–Ti pairs at 3.66 Å, 1/4 at 3.75 Å and 1/4 at 6.90 Å", "energy_meV_per_magnetic_atom": 1.7}, {"order": "spins opposed in all of the Cr–Ti pairs at 3.66 Å, none at 3.75 Å and all at 6.90 Å", "energy_meV_per_magnetic_atom": 2.9}, {"order": "Cr opposed to Ti (spins opposed in all of the Cr–Ti pairs at 3.66 Å, all at 3.75 Å and all at 6.90 Å)", "energy_meV_per_magnetic_atom": 8.6}]}, "ground_state": {"method": "r²SCAN+U+rVV10", "program": "dft", "energy_above_hull_meV_per_atom": 28}, "notes_on_the_results": {"notes": ["By their coarse meshes of k-points, the list's energies can be several meV off.", "The crystal's relaxation began in space group P-31c with 18 atoms in the primitive cell, and didn't keep that symmetry.", "The magnetic order is undecided, since the lowest states are too close to rank with confidence. One of them has opposed spins and no net moment, and the values are for another.", "This is the lowest state found from 20 collinear starts. The list's distances and energies, per Cr or Ti atom, are from rougher runs with fewer k-points, on the structure relaxed from parallel spins. The gap depends on the order: in r²SCAN+U+rVV10 and on the same k-points, another state, with opposed spins and no net moment, has a gap that is 0.11 eV wider. The list leaves out further states, from +2.9 up.", "The electrons with a U may settle in several states, and this is the lowest that a search found in this cell. The orbitals with a U have less symmetry than the starting structure, and the atoms were free to follow. A run that starts from free atoms' orbitals, with high parallel spins, ends instead in a metal. That lies 21 meV per atom above the lowest state that a search of the orbitals finds, with both on a starting guess that a learned potential had relaxed and DFT hadn't."]}}